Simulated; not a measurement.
{"formula": "Rb2AuBrF8", "space_group": "Immm", "property": "band gap", "method": {"name": "HSE06, without phonons or spin–orbit coupling, but for the values that name the coupling", "program": "dft", "known_error": "In our one test on a compound with trivalent Cu, Ag or Au, the mixed-valent AgO, HSE06's gap was a few tenths of an eV narrower than the measured one, though it often overstates other metals' gaps between d levels."}, "notes": ["If this gap lies between the filled and the empty d levels of Au, excitations within that shell can absorb light far below it.", "The change that spin–orbit coupling makes to the gap is from HSE06 made self-consistent with it.", "Coordinates of k are in the reciprocal axes of the conventional cell."], "values": {"band_gap_eV": 4.16, "gap_type": "indirect, but nearly direct", "valence_top_at": "zone-boundary point k = (0.5, 0, 0.5)", "conduction_bottom_at": "zone-boundary point k = (0, 0.5, 0.5)", "least_direct_gap_eV": 4.19, "least_direct_gap_at": "zone-boundary point k = (0.5, 0, 0.5)", "band_gap_with_spin_orbit_eV": 4.24, "least_direct_gap_with_spin_orbit_eV": 4.27}, "structure": {"cell": {"a": 5.211, "b": 6.55, "c": 12.056}, "sites": [["Rb", "4i", 0, 0, 0.2177], ["Au", "2b", 0, 0.5, 0.5], ["Br", "2d", 0.5, 0, 0.5], ["F", "4g", 0, 0.2079, 0], ["F", "4j", 0.5, 0, 0.3407], ["F", "8l", 0, 0.2971, 0.3834]], "relaxed_in": "r²SCAN", "starting_structure": "a calculated one, made by putting other elements into a structure from the Materials Project or the Crystallography Open Database and relaxing it with the learned potential PET-OMat"}, "ground_state": {"method": "r²SCAN", "program": "dft", "energy_above_hull_meV_per_atom": 2, "band_gap_eV": 2.65, "band_gap_with_spin_orbit_eV": 2.69, "magnetic_order": "none"}, "notes_on_the_results": {"notes": ["In hindsight, the test on AgO probably shows no error of HSE06's."]}, "run_times": {"this_property": ["HSE06 single point with band energies, 2 runs (12 atoms): 8 s (32 k-points, bands at 2 k-points) and 17 s (48 k-points, bands at 5 k-points) on 16 vCPUs (Intel Xeon).", "HSE06+SOC single point with band energies (12 atoms, 32 k-points, bands at 2 k-points): 96 s on 16 vCPUs (Intel Xeon).", "Together these used 32 vCPU-minutes."]}}